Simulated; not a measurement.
{"material": "Mg(0001) on YTaO₄(010) (M′-fergusonite structure)", "family": "metal films on ceramics with which they would react", "design": {"metal": "Mg(0001)", "substrate": "YTaO4(010)"}, "interface": "Mg(0001) on YTaO₄(010) (M′-fergusonite structure)", "metal_structure": "hcp", "model": "A clean film on a clean face, at 0 K. It is strained to a common cell with at least six of its atoms to a layer, and never to a smaller one or a multiple of that, even where the two lattices match, so it usually meets the face at many different sites. The work of adhesion is the work to part them, or twice the metal's surface energy if that is less. The contact angle follows from it by the Young–Dupré equation.", "method": "r²SCAN+rVV10 with PAW at 450 eV, in the DFT code. The learned potential PET-MAD searched for the face's reconstruction and the film's placing, and DFT relaxed the lowest that it found, with the ceramic's lower half held and the film's outer layers rigid. There is no dipole correction. Each material's crystal and surface energy, and an insulator's band edges, were calculated once beforehand, and aren't among this design's timed runs.", "check_against_measurements": {"summary": "This method failed its check. On 45 pairs that would react, changes in the work of adhesion were 1.3 J/m² from those of liquid drops, mostly read at second hand, where 0.45 was allowed and predicting none gives 0.94. Under half of the large changes had the right sign. The drops' works were divided by 0.78, for temperature. A real drop lies on the products of its reaction, while this film lies on the unreacted crystal. The angle was not scored, and the height and any barrier are unchecked.", "properties": {}}, "known_limit": "The work to part is the strained film's, while the metal's surface energy is the unstrained one. The contact angle, the cap on the work of adhesion and any interface energy therefore mix the two, and may be biased where the strain changes the film's area by over 5%, as it does in this cell. The size of that bias wasn't calculated.", "warnings": ["A barrier below about 1 eV may be no barrier at all, since r²SCAN's Fermi level stops near its own conduction edge, which lies up to 0.8 eV below HSE06's.", "There is no Hubbard U, and no spin unless the metal is a magnet, so electrons that pass to the oxide's cations are poorly described."], "work_of_adhesion_J_per_m2": 0.55, "work_to_part_J_per_m2": 0.55, "work_to_part_before_sides_relax_J_per_m2": 0.87, "work_to_part_by_PET_MAD_J_per_m2": 0.56, "given_back_as_sides_relax_J_per_m2": {"film": 0.13, "ceramic": 0.18}, "contact_angle_degrees": 100, "metal_surface_energy_J_per_m2": 0.66, "ceramic_surface_energy_mean_of_both_faces_J_per_m2": 1.03, "first_layer_above_highest_ceramic_atom_angstrom": 2.16, "first_layer_to_nearest_ceramic_atom": {"Mg–O": {"least_angstrom": 2.06, "mean_angstrom": 2.62, "film_atoms": 13, "film_atoms_near_the_least": 8, "near_means_within_angstrom": 0.35}, "Mg–Y": {"least_angstrom": 3.34, "mean_angstrom": 3.65, "film_atoms": 13, "film_atoms_near_the_least": 6, "near_means_within_angstrom": 0.35}, "Mg–Ta": {"least_angstrom": 3.38, "mean_angstrom": 3.99, "film_atoms": 13, "film_atoms_near_the_least": 4, "near_means_within_angstrom": 0.35}}, "in_the_top_angstrom_of_a_cell_of_the_bare_face": "2 O and 1 Y", "area_angstrom2": 107.3, "film_principal_strains": [-0.0167, -0.0437], "angle_as_laid_between_film_shortest_in_plane_bond_and_face_shortest_repeat_degrees": 7.4, "k_mesh": [5, 2, 1], "electron_barrier_with_HSE06_edges_eV": 0.55, "ceramic_HSE06_gap_on_its_mesh_eV": 5.75, "barrier_range_over_the_middle_atoms_eV": 0.22, "barrier_definition": "The bulk's HSE06 conduction edge, lined up on the electrostatic potential at the slab's middle atoms, less the slab's r²SCAN+rVV10 Fermi level. The range is the span of those atoms' line-ups. That span is between single sites of a thin, relaxed slab, and isn't the mean's error. In 173 test designs the innermost atoms alone moved the mean by at most about 0.25 eV.", "bulk_HSE06_and_r2SCAN_edges_seconds_on_16_CPUs": 59, "crystals": ["YTaO₄ is indexed in P2/c, with a = 5.103 Å, b = 5.430 Å, c = 5.291 Å, β = 96.4°, as DFT relaxed it. It started from the Crystallography Open Database's entry 1535553, which PET-MAD relaxed first."], "structure_relaxed_by_PET_MAD": {"cell_angstrom": [[-5.291, 0.0, 0.0], [2.286, -20.282, 0.0], [0.0, 0.0, 31.265]], "elements": ["O", "O", "O", "O", "O", "O", "O", "O", "Y", "Y", "Y", "Y", "Ta", "Ta", "Ta", "Ta", "O", "O", "O", "O", "O", "O", "O", "O", "O", "O", "O", "O", "O", "O", "O", "O", "Ta", "Ta", "Ta", "Ta", "Y", "Y", "Y", "Y", "O", "O", "O", "O", "O", "O", "O", "O", "O", "O", "O", "O", "O", "O", "O", "O", "Y", "Y", "Y", "Y", "Ta", "Ta", "Ta", "Ta", "O", "O", "O", "O", "O", "O", "O", "O", "O", "O", "O", "O", "O", "O", "O", "O", "Ta", "Ta", "Ta", "Ta", "Y", "Y", "Y", "Y", "O", "O", "O", "O", "O", "O", "O", "O", "Mg", "Mg", "Mg", "Mg", "Mg", "Mg", "Mg", "Mg", "Mg", "Mg", "Mg", "Mg", "Mg", "Mg", "Mg", "Mg", "Mg", "Mg", "Mg", "Mg", "Mg", "Mg", "Mg", "Mg", "Mg", "Mg", "Mg", "Mg", "Mg", "Mg", "Mg", "Mg", "Mg", "Mg", "Mg", "Mg", "Mg", "Mg", "Mg", "Mg", "Mg", "Mg", "Mg", "Mg", "Mg", "Mg", "Mg", "Mg", "Mg", "Mg", "Mg", "Mg"], "positions_angstrom": [[-0.863, -13.768, 5.5], [-1.434, -8.698, 5.5], [-2.006, -3.627, 5.5], [-0.291, -18.839, 5.5], [1.075, -11.585, 5.5], [0.503, -6.514, 5.5], [-0.068, -1.444, 5.5], [1.646, -16.655, 5.5], [-2.254, -15.212, 6.436], [-2.825, -10.142, 6.436], [-3.397, -5.071, 6.436], [-3.968, -0.0, 6.436], [0.106, -12.677, 6.614], [-0.466, -7.606, 6.614], [-1.037, -2.536, 6.614], [0.678, -17.747, 6.614], [1.498, -13.894, 7.355], [0.927, -8.824, 7.355], [0.355, -3.753, 7.355], [2.07, -18.965, 7.355], [-1.286, -11.459, 7.354], [-1.858, -6.388, 7.354], [-2.429, -1.318, 7.354], [-0.714, -16.53, 7.354], [-3.949, -11.51, 8.155], [-4.52, -6.439, 8.155], [-5.092, -1.368, 8.155], [-3.377, -16.58, 8.155], [-1.13, -13.844, 8.156], [-1.702, -8.773, 8.156], [-2.273, -3.702, 8.156], [-0.559, -18.914, 8.156], [-2.54, -12.676, 8.85], [-3.111, -7.606, 8.85], [-3.683, -2.535, 8.85], [-1.968, -17.747, 8.85], [0.392, -15.212, 9.198], [-0.18, -10.141, 9.198], [-0.751, -5.071, 9.198], [-1.323, -0.0, 9.198], [-1.877, -11.418, 10.042], [-2.448, -6.348, 10.042], [-3.02, -1.277, 10.042], [-1.305, -16.489, 10.042], [-3.202, -13.935, 10.042], [-3.774, -8.864, 10.042], [-4.345, -3.794, 10.042], [-2.63, -19.005, 10.042], [-0.577, -13.957, 11.037], [-1.138, -8.853, 10.969], [-1.69, -3.809, 11.027], [0.018, -19.003, 11.004], [0.765, -11.439, 10.965], [0.206, -6.327, 11.032], [-0.357, -1.289, 11.002], [1.32, -16.459, 11.047], [-2.278, -15.196, 11.761], [-2.833, -10.142, 11.724], [-3.38, -5.078, 11.767], [-3.953, -0.01, 11.733], [0.104, -12.666, 12.158], [-0.487, -7.609, 12.153], [-0.986, -2.558, 12.175], [0.642, -17.737, 12.188], [1.48, -13.862, 12.952], [0.934, -8.754, 12.883], [0.437, -3.704, 12.92], [2.102, -18.903, 12.883], [-1.329, -11.542, 12.886], [-1.878, -6.443, 12.934], [-2.402, -1.38, 12.911], [-0.827, -16.599, 12.913], [-3.942, -11.413, 13.56], [-4.468, -6.38, 13.75], [-4.999, -1.296, 13.649], [-3.49, -16.596, 13.778], [-1.232, -13.905, 13.776], [-1.754, -8.879, 13.577], [-2.238, -3.776, 13.72], [-0.54, -18.96, 13.654], [-2.601, -12.628, 14.338], [-3.106, -7.659, 14.325], [-3.614, -2.519, 14.327], [-1.997, -17.785, 14.296], [0.326, -15.178, 14.728], [-0.2, -10.143, 14.567], [-0.718, -5.102, 14.72], [-1.291, -0.008, 14.592], [-1.769, -11.448, 15.532], [-1.996, -6.801, 15.569], [-2.643, -1.511, 15.591], [-1.233, -16.626, 15.548], [-3.746, -13.44, 15.586], [-4.0, -8.767, 15.546], [-4.603, -3.521, 15.558], [-2.643, -19.057, 15.53], [-4.258, -12.579, 17.439], [-6.892, -10.876, 17.536], [-4.301, -15.568, 18.253], [-6.862, -13.944, 18.186], [-4.797, -18.661, 18.131], [-7.025, -16.811, 17.496], [-4.968, -21.684, 17.619], [-7.543, -19.961, 17.352], [-4.851, -24.779, 18.189], [-7.618, -23.382, 17.531], [-4.683, -27.789, 17.477], [-2.147, -26.375, 18.184], [-2.053, -29.506, 17.56], [-5.173, -13.832, 20.661], [-7.86, -12.262, 20.453], [-5.283, -16.992, 20.671], [-7.841, -15.413, 20.668], [-5.359, -20.127, 20.66], [-2.632, -18.5, 20.3], [-5.456, -23.16, 20.587], [-2.763, -21.615, 20.181], [-5.486, -26.38, 20.614], [-2.818, -24.732, 20.61], [-5.552, -29.464, 20.263], [-2.9, -27.97, 20.577], [-5.203, -10.761, 20.428], [-4.38, -12.324, 23.202], [-6.998, -10.764, 23.202], [-4.436, -15.444, 23.202], [-7.054, -13.884, 23.202], [-4.491, -18.565, 23.202], [-7.109, -17.004, 23.202], [-4.546, -21.685, 23.202], [-7.164, -20.125, 23.202], [-4.602, -24.805, 23.202], [-7.22, -23.245, 23.202], [-4.657, -27.926, 23.202], [-1.984, -26.366, 23.202], [-2.039, -29.486, 23.202], [-5.29, -13.884, 25.765], [-7.908, -12.324, 25.765], [-5.345, -17.004, 25.765], [-7.963, -15.444, 25.765], [-5.401, -20.125, 25.765], [-2.727, -18.565, 25.765], [-5.456, -23.245, 25.765], [-2.783, -21.685, 25.765], [-5.511, -26.365, 25.765], [-2.838, -24.805, 25.765], [-5.566, -29.486, 25.765], [-2.893, -27.926, 25.765], [-5.235, -10.764, 25.765]]}, "structure_relaxed_by_DFT": {"cell_angstrom": [[-5.291, 0.0, 0.0], [2.286, -20.282, 0.0], [0.0, 0.0, 31.265]], "elements": ["O", "O", "O", "O", "O", "O", "O", "O", "Y", "Y", "Y", "Y", "Ta", "Ta", "Ta", "Ta", "O", "O", "O", "O", "O", "O", "O", "O", "O", "O", "O", "O", "O", "O", "O", "O", "Ta", "Ta", "Ta", "Ta", "Y", "Y", "Y", "Y", "O", "O", "O", "O", "O", "O", "O", "O", "O", "O", "O", "O", "O", "O", "O", "O", "Y", "Y", "Y", "Y", "Ta", "Ta", "Ta", "Ta", "O", "O", "O", "O", "O", "O", "O", "O", "O", "O", "O", "O", "O", "O", "O", "O", "Ta", "Ta", "Ta", "Ta", "Y", "Y", "Y", "Y", "O", "O", "O", "O", "O", "O", "O", "O", "Mg", "Mg", "Mg", "Mg", "Mg", "Mg", "Mg", "Mg", "Mg", "Mg", "Mg", "Mg", "Mg", "Mg", "Mg", "Mg", "Mg", "Mg", "Mg", "Mg", "Mg", "Mg", "Mg", "Mg", "Mg", "Mg", "Mg", "Mg", "Mg", "Mg", "Mg", "Mg", "Mg", "Mg", "Mg", "Mg", "Mg", "Mg", "Mg", "Mg", "Mg", "Mg", "Mg", "Mg", "Mg", "Mg", "Mg", "Mg", "Mg", "Mg", "Mg", "Mg"], "positions_angstrom": [[-0.863, -13.768, 5.5], [-1.434, -8.698, 5.5], [-2.006, -3.627, 5.5], [-0.291, -18.839, 5.5], [1.075, -11.585, 5.5], [0.503, -6.514, 5.5], [-0.068, -1.444, 5.5], [1.646, -16.655, 5.5], [-2.254, -15.212, 6.436], [-2.825, -10.142, 6.436], [-3.397, -5.071, 6.436], [-3.968, -0.0, 6.436], [0.106, -12.677, 6.614], [-0.466, -7.606, 6.614], [-1.037, -2.536, 6.614], [0.678, -17.747, 6.614], [1.498, -13.894, 7.355], [0.927, -8.824, 7.355], [0.355, -3.753, 7.355], [2.07, -18.965, 7.355], [-1.286, -11.459, 7.354], [-1.858, -6.388, 7.354], [-2.429, -1.318, 7.354], [-0.714, -16.53, 7.354], [-3.949, -11.51, 8.155], [-4.52, -6.439, 8.155], [-5.092, -1.368, 8.155], [-3.377, -16.58, 8.155], [-1.13, -13.844, 8.156], [-1.702, -8.773, 8.156], [-2.273, -3.702, 8.156], [-0.559, -18.914, 8.156], [-2.54, -12.676, 8.85], [-3.111, -7.606, 8.85], [-3.683, -2.535, 8.85], [-1.968, -17.747, 8.85], [0.392, -15.212, 9.198], [-0.18, -10.141, 9.198], [-0.751, -5.071, 9.198], [-1.323, -0.0, 9.198], [-1.877, -11.418, 10.042], [-2.448, -6.348, 10.042], [-3.02, -1.277, 10.042], [-1.305, -16.489, 10.042], [-3.202, -13.935, 10.042], [-3.774, -8.864, 10.042], [-4.345, -3.794, 10.042], [-2.63, -19.005, 10.042], [-0.574, -13.96, 10.997], [-1.136, -8.853, 10.94], [-1.691, -3.807, 10.979], [0.021, -19.005, 10.963], [0.766, -11.438, 10.94], [0.208, -6.327, 10.985], [-0.353, -1.284, 10.962], [1.328, -16.459, 11.0], [-2.277, -15.198, 11.808], [-2.832, -10.143, 11.763], [-3.378, -5.076, 11.802], [-3.95, -0.008, 11.775], [0.106, -12.676, 12.158], [-0.481, -7.603, 12.147], [-0.988, -2.556, 12.161], [0.653, -17.738, 12.175], [1.513, -13.844, 12.895], [0.948, -8.75, 12.831], [0.451, -3.687, 12.856], [2.115, -18.899, 12.833], [-1.332, -11.54, 12.835], [-1.896, -6.452, 12.874], [-2.414, -1.38, 12.85], [-0.827, -16.614, 12.854], [-3.956, -11.417, 13.542], [-4.506, -6.384, 13.692], [-5.027, -1.3, 13.608], [-3.492, -16.583, 13.711], [-1.175, -13.895, 13.723], [-1.728, -8.866, 13.553], [-2.211, -3.767, 13.658], [-0.511, -18.96, 13.604], [-2.588, -12.631, 14.318], [-3.106, -7.649, 14.301], [-3.613, -2.517, 14.295], [-1.986, -17.781, 14.265], [0.34, -15.187, 14.779], [-0.196, -10.142, 14.581], [-0.723, -5.092, 14.748], [-1.281, -0.004, 14.616], [-1.769, -11.449, 15.493], [-2.03, -6.771, 15.539], [-2.657, -1.512, 15.54], [-1.231, -16.639, 15.518], [-3.706, -13.446, 15.562], [-3.988, -8.756, 15.502], [-4.56, -3.547, 15.515], [-2.601, -19.06, 15.48], [-4.284, -12.535, 17.462], [-6.927, -10.848, 17.539], [-4.343, -15.538, 18.156], [-6.913, -13.927, 18.065], [-4.714, -18.597, 17.997], [-7.061, -16.835, 17.507], [-4.868, -21.689, 17.606], [-7.452, -19.985, 17.353], [-4.78, -24.778, 18.1], [-7.532, -23.348, 17.522], [-4.661, -27.798, 17.487], [-2.094, -26.362, 18.081], [-2.049, -29.48, 17.566], [-5.192, -13.823, 20.548], [-7.863, -12.264, 20.381], [-5.311, -16.988, 20.555], [-7.864, -15.418, 20.552], [-5.393, -20.121, 20.512], [-2.668, -18.513, 20.265], [-5.472, -23.168, 20.486], [-2.793, -21.624, 20.229], [-5.478, -26.384, 20.504], [-2.817, -24.742, 20.516], [-5.541, -29.47, 20.262], [-2.895, -27.966, 20.467], [-5.201, -10.758, 20.37], [-4.393, -12.324, 23.087], [-7.011, -10.764, 23.087], [-4.449, -15.445, 23.087], [-7.067, -13.885, 23.087], [-4.504, -18.565, 23.087], [-7.122, -17.005, 23.087], [-4.559, -21.686, 23.087], [-7.177, -20.125, 23.087], [-4.614, -24.806, 23.087], [-7.232, -23.246, 23.087], [-4.67, -27.926, 23.087], [-1.996, -26.366, 23.087], [-2.052, -29.486, 23.087], [-5.303, -13.884, 25.65], [-7.921, -12.324, 25.65], [-5.358, -17.005, 25.65], [-7.976, -15.445, 25.65], [-5.413, -20.125, 25.65], [-2.74, -18.565, 25.65], [-5.469, -23.246, 25.65], [-2.796, -21.685, 25.65], [-5.524, -26.366, 25.65], [-2.851, -24.806, 25.65], [-5.579, -29.486, 25.65], [-2.906, -27.926, 25.65], [-5.248, -10.764, 25.65]]}, "notes_on_the_results": {"warnings": ["By PET-MAD's energies of known phases, these two would react, by 0.37 eV an atom. This is their contact before any new phase has grown."]}, "run_times": ["search of a film's placings with PET-MAD (148 atoms): 88 s on 16 vCPUs (Intel Xeon).", "r²SCAN+rVV10 relaxation of a slab, 5 runs (52 to 148 atoms): 65 to 589 s each on 16 vCPUs (AMD EPYC, Intel Xeon).", "r²SCAN+rVV10 levels of a slab (148 atoms): 246 s on 16 vCPUs (Intel Xeon)."]}